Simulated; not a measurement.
{"formula": "CsCu2PuCl8", "space_group": "P-3m1", "property": "relaxed structure and formation energy", "method": {"name": "r²SCAN+rVV10", "program": "dft", "known_error": "On compounds of Pa to Cm in our tests, with or without rVV10, it missed over 50 measured formation enthalpies by 0.07 to 0.08 eV per atom and 147 volumes by 2.2% on average."}, "notes": ["A learned potential took the relaxation's first steps, and DFT finished it. No distortion of lower symmetry was looked for, except any that an order of spins or orbitals brings, so the crystal may be unstable against one.", "The values with spin–orbit coupling rest on a further run, with no atom moved and the spins started along c. All the others leave it out. With Pa to Cm we haven't tested the coupling's effect on the formation energy against measurement, and it can differ much between functionals and between programs.", "The hull is built from a list of measured and predicted phases of these elements, in the same method. Most of those were relaxed by a learned potential and then loosely by DFT, which in a few left the potential's cell as it was.", "In our tests the cohesive energies of 22 transition metals missed by 0.4 eV per atom on average, and a compound carries its elements' errors in proportion.", "In our tests the cohesive energies of Th to Cm missed by up to 1 eV per atom.", "The density takes Pu's mass number as 244.", "The states at the Fermi level are averaged over about 0.1 eV.", "A label such as Cl1 counts that element's sites, in the structure's order.", "The formation energy is relative to bcc Cs, fcc Cu, distorted δ-Pu (not its usual form, antiferromagnetic in r²SCAN+rVV10, unlike the real metal) and Cl₂ molecules.", "Our list of phases has no other structure of this formula, so none was compared.", "r²SCAN binds monovalent Cu in halides too weakly against divalent Cu and the metal, by 0.3 to 0.5 eV for each Cu atom in our tests against measurement. So it makes the real CuCl, CuBr and CuI unstable, and halides with less Cu too stable.", "A partly filled 5f shell has several states in r²SCAN, and a calculation can end in one that is up to 0.1 eV per atom above the lowest, with another gap and another ranking of the magnetic orders.", "The moments on plutonium are the spins alone, without the orbital moment, which opposes the spin and is usually as large or larger. The real moments on plutonium, and their order, may be quite different, or they may vanish. With five 5f electrons plutonium's real moment is about 1 μB at most, and with six it is zero, so a larger spin here doesn't mean a larger real moment.", "Plutonium has no stable isotope, so this crystal is radioactive.", "Without a U, r²SCAN+rVV10 can turn an insulating oxide or halide with moments into a metal.", "r²SCAN+rVV10 can give a metal moments that are too large, or that the real one lacks, and can choose the wrong order."], "caution": "Some of these results are doubtful; see the notes after them.", "values": {"formation_energy_eV_per_atom": -1.496, "energy_above_hull_meV_per_atom": 163, "cohesive_energy_eV_per_atom": 3.43, "band_gap_eV": 0.0, "states_at_fermi_level_per_eV_per_atom": 0.72, "unenhanced_sommerfeld_coefficient_mJ_per_K2_per_mol_of_atoms": 1.69, "density_g_per_cm3": 3.45, "volume_Å3_per_atom": 31.58, "magnetic_order": "ferrimagnetic", "kind_of_order_is_decided_in_this_method": false, "net_moment_μB_per_formula_unit": 3.0, "formation_energy_with_spin_orbit_eV_per_atom": -1.505, "band_gap_with_spin_orbit_eV": 0.0, "states_at_fermi_level_with_spin_orbit_per_eV_per_atom": 0.87, "dimensions_of_bonding": 3, "is_polar": false, "nearest_neighbours_Å": {"Cu–Cl": 2.14, "Pu–Cl": 2.6, "Cs–Cl": 3.55}, "neighbours": {"Cs": "12 Cl (6 at 3.55 and 6 at 4.03 Å) [CsCl₁₂ icosahedron]", "Cu": "4 Cl (1 at 2.14 and 3 at 2.30 Å) [CuCl₄ tetrahedron, angles 96 to 121°]", "Pu": "6 Cl at 2.60 Å [PuCl₆ octahedron, angles 85 to 95°]", "Cl1": "1 Cu at 2.14 Å and 3 Cs at 4.03 Å", "Cl2": "1 Cu at 2.30 Å, 1 Pu at 2.60 Å and 1 Cs at 3.55 Å"}, "lowest_mixture_of_other_formulas": [{"formula": "Cs2PuCl6", "space_group": "P-3m1", "share_of_atoms": 0.375, "formation_energy_eV_per_atom": -2.354, "structure_is_from": "the Materials Project"}, {"formula": "CuCl2", "space_group": "C2/m", "share_of_atoms": 0.312, "formation_energy_eV_per_atom": -0.804, "structure_is_from": "the Materials Project"}, {"formula": "PuCl3", "space_group": "P6_3/m", "share_of_atoms": 0.167, "formation_energy_eV_per_atom": -2.514, "structure_is_from": "the Materials Project"}, {"formula": "Cu3Cl4", "space_group": "I-42m", "share_of_atoms": 0.146, "formation_energy_eV_per_atom": -0.725, "structure_is_from": "OQMD"}], "energy_above_that_mixture_meV_per_atom": 163}, "structure": {"cell": {"a": 6.949, "c": 9.064}, "sites": [["Cs", "1a", 0, 0, 0], ["Cu", "2d", "1/3", "2/3", 0.1906], ["Pu", "1b", 0, 0, 0.5], ["Cl", "2d", "1/3", "2/3", 0.9548], ["Cl", "6i", 0.1688, 0.8312, 0.3206]], "relaxed_in": "r²SCAN+rVV10", "before_relaxation": {"source": "a calculated one from the Alexandria database", "space_group": "P-3m1", "cell": {"a": 7.183, "c": 9.513}, "sites": [["Cs", "1a", 0, 0, 0], ["Cu", "2d", "1/3", "2/3", 0.225], ["Pu", "1b", 0, 0, 0.5], ["Cl", "2d", "1/3", "2/3", 0.9987], ["Cl", "6i", 0.1661, 0.8339, 0.3343]]}}, "notes_on_the_results": {"notes": ["Through its 4 Cl, Cu shares corners with 3 Pu. Through its 6 Cl, Pu shares corners with 6 Cu. That count leaves out Cs.", "The magnetic order is undecided, since the lowest states are too close to rank with confidence.", "Its Fermi level lies about 0.1 eV below a gap of about 0.4 eV, with 1 hole between them for every 12 atoms. r²SCAN puts the filled 5f levels of plutonium too high and the empty ones too low, which can close a gap, and then makes its magnetic order unreliable.", "Spin–orbit coupling's change in the states at the Fermi level is so large that it may come from a sharp peak in the density of states, and is then unreliable."]}, "run_times": {"relaxation_and_ground_state": ["The learned potential PET-OMat, first guess at the structure, which DFT may not use (12 atoms): 9 s on 4 vCPUs (AMD EPYC).", "r²SCAN+rVV10 single point, 4 runs (12 atoms, spin-polarised): from 70 s to 3.6 min (both of those: 4×4×4 k-mesh, light settings) on 4 vCPUs (Intel Xeon), summing to 8.1 min.", "r²SCAN+rVV10 single point, 9 runs (spin-polarised): from 49 s to 1.9 min (both of those: 24 atoms, 32 k-points, light settings) on 16 vCPUs, summing to 12 min.", "r²SCAN+rVV10 relaxation, 4 runs (spin-polarised): from 2.9 min (12 atoms, 108 k-points, 9 steps) to 10 min (24 atoms, 144 k-points, 6 steps) on 16 vCPUs (Intel Xeon), summing to 21 min.", "r²SCAN+rVV10 single point with band energies, 2 runs (12 atoms, 288 k-points, spin-polarised): 86 s (bands at 33 k-points) and 88 s (bands at 104 k-points) on 16 vCPUs (Intel Xeon).", "r²SCAN+rVV10 single point with density of states (12 atoms, 72 k-points, 576-point k-mesh for the density of states, spin-polarised): 46 s on 16 vCPUs (Intel Xeon).", "r²SCAN+rVV10+SOC single point with density of states (12 atoms, 72 k-points, 576-point k-mesh for the density of states): 4.3 min on 16 vCPUs (Intel Xeon).", "Together these used 11 vCPU-hours."]}}